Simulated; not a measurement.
{"formula": "CsNaLiP", "space_group": "R3m", "property": "band gap", "method": {"name": "HSE06, without phonons or spin–orbit coupling, but for the values that name the coupling", "program": "dft", "known_error": "In our tests on 27 semiconductors to which it gave under 1 eV, HSE06 missed the measured gap by 0.2 eV on average."}, "notes": ["Coordinates of k are in the reciprocal axes of the conventional cell."], "structure": {"cell": {"a": 4.618, "c": 19.536}, "sites": [["Cs", "3a", 0, 0, 0], ["Na", "3a", 0, 0, 0.1776], ["Li", "3a", 0, 0, 0.464], ["P", "3a", 0, 0, 0.7972]], "relaxed_in": "r²SCAN+rVV10", "starting_structure": "a calculated one from the Alexandria database"}, "values": {"band_gap_eV": 0.73, "gap_type": "indirect", "valence_top_at": "zone-boundary point k = (0, 0, 1.5)", "conduction_bottom_at": "Γ", "least_direct_gap_eV": 0.77, "least_direct_gap_at": "Γ", "band_gap_with_spin_orbit_eV": 0.71}, "ground_state": {"method": "r²SCAN+rVV10", "program": "dft", "energy_above_hull_meV_per_atom": 62, "band_gap_eV": 0.41, "magnetic_order": "none"}, "notes_on_the_results": {"notes": ["The gap with spin–orbit coupling is HSE06's, less the 0.02 eV that the coupling takes from the gap in r²SCAN on this structure."]}, "run_times": {"this_property": ["HSE06 single point with band energies (4 atoms, 196 k-points, bands at 2 k-points): 29 s on 16 vCPUs (Intel Xeon).", "r²SCAN single point, 2 runs (4 atoms): 6 s (108 k-points) and 6 s (320 k-points) on 4 vCPUs (Intel Xeon).", "r²SCAN single point with band energies, 2 runs (4 atoms, 196 k-points): 6 s (bands at 13 k-points) and 11 s (bands at 151 k-points) on 4 vCPUs (Intel Xeon).", "r²SCAN+SOC single point with band energies (4 atoms, 196 k-points, with a search for the band edges over many further k-points): 9 s on 16 vCPUs (Intel Xeon).", "Together these used 12 vCPU-minutes.", "Of these, the runs added for a study of the band edges with spin–orbit coupling (methods run: r²SCAN, r²SCAN+SOC) used 4.3 vCPU-minutes.", "A calculation may also rest on runs that weren't added for it."]}}